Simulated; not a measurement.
{"material": "Ruddlesden–Popper Sr₃Hf₂O₇, as a (001) film at −2% biaxial strain", "wanted": "its permittivity, soft modes and gap, as a capacitor's dielectric", "series": ["Ruddlesden–Popper Sr₃M₂O₇, as a (001) film at −2% biaxial strain: M changes", "Ruddlesden–Popper Srₙ₊₁HfₙO₃ₙ₊₁, as a (001) film at −2% biaxial strain: n changes", "Ruddlesden–Popper Sr₃Hf₂O₇, as a (001) film under biaxial strain: the strain changes", "Ruddlesden–Popper A₃Hf₂O₇, as a (001) film at −2% biaxial strain: A changes"], "method": "Plane-wave PAW DFT in VASP 6.6.1 (a patched build, r10), at 0 K and without spin, in a neutral periodic cell, Sr₆Hf₄O₁₄. It has a cutoff of 600 eV, mostly the GW potentials, a correction for Pulay stress, and 16 k-points, moved a quarter of a step off Γ. The learned potential PET-MAD searched for distortions from 33 shaken starts, and PBEsol relaxed its lowest 2 minima and went on from the lowest. Each functional relaxed the atoms and the lattice itself, and went on downhill wherever a vibration at Γ was unstable, alone or with a strain, whose stiffness was taken from the learned potential. So only distortions with this cell's period were tried. The film is a bulk cell with no surfaces, which can stretch and shear out of its plane. Its strain is counted from the stress-free cell's lattice in the same functional, made tetragonal at its own volume, and is positive in tension. Force constants are by central differences: along all 69 directions in PBEsol, and along the soft and polar ones (16 in r²SCAN+rVV10 and 14 in the LDA) in the others, with PBEsol's between the rest. Optical permittivities and Born charges are by perturbation theory, which VASP doesn't have for meta-GGAs. So each permittivity that is labelled r²SCAN+rVV10 has that functional's structure and forces, but PBEsol's optical part and Born charges on that structure. For fields of 1 MV/cm, the atoms are relaxed at fixed strain under the field's forces on their zero-field Born charges, with the symmetry that the field leaves. Gaps are on a finer mesh through Γ. A hybrid's is for the r²SCAN+rVV10 structure, as PBEsol's gap there plus the hybrid's change from it on a coarse mesh. The dielectric-dependent hybrid is PBE0 with its share of exact exchange set to 1 over PBEsol's mean optical permittivity there.", "definitions": "Permittivities are relative and at fixed strain, for one domain with classical ions at 0 K, and have no part from moving walls, hopping defects or carriers. a, b and c are the conventional axes of the ideal Ruddlesden–Popper structure, as this cell deforms them. Where it shears them, values along a, b and c are along the three perpendicular directions that lie nearest to them. A mean is a third of the trace. A numerical range is for every force constant being 0.1 eV/Å² stiffer or softer, and a permittivity is given as over a value where a direction that carries a dipole is too flat to resolve. The permittivity between two fields is the change in electric displacement over the change in field, each applied to the relaxed cell. An axis's soft mode is the lowest transverse vibration that gives at least a tenth of the ions' permittivity along it, or else the one that gives most. Where several give about a tenth, a slight change in the forces can change which that is. Even with no strain, a film's plane can split equal vibrations, and so their share. A negative frequency is an imaginary one. A polar distortion is one that allows a polarisation which the ions on their ideal sites wouldn't, and may be only a dopant's off-centring. Shifts are from the nearest ideal sites, less the anions' mean shift. Their polarisation has no part from the electrons, and includes that of the atoms that move around a dopant or vacancy, which isn't ferroelectricity. Space groups hold within 0.012 Å, and coordinations are Hoppe's effective ones. A cell's framework is the bonds of the cations on Hf's sites, up to 1.3 times each one's mean length. The cell counts as its phase while it keeps most of the ideal framework's bonds, gains few others, and keeps roughly its shape, so it may be tilted, distorted, or rebuilt around a dopant.", "known_errors": ["Against measurements, where the first method is judged by marks that were set beforehand. In these checks alone, a cell with any polar distortion counts as having a 1/ε of 0, since none of the measured crystals is ferroelectric.", "1/ε of zirconates, hafnates, scandates and like perovskites at room temperature, in r²SCAN+rVV10, PBEsol and the LDA: 22 values are off by a mean 10%, 13% and 11%, or with signs −2.5%, −8% and −2.3% (mark 20%). That passes.", "1/ε between undoped oxides or their axes, in r²SCAN+rVV10, PBEsol and the LDA: 20 changes are off by 23%, 24% and 26% of their mean size (mark 50%); the sign is right in 20, 20 and 20 of 20 (mark 80%). That passes. Scored again afterwards, with each polar cell's own permittivity: 20 changes are off by 24%, 26% and 26% of their mean size; the sign is right in 20, 19 and 20 of 20.", "Anatase's soft mode under strain, with no measurement on strained rutile, in r²SCAN+rVV10, PBEsol and the LDA: 3 changes are off by 113%, 121% and 62% of their mean size (mark 50%); the sign is right in 3, 3 and 3 of 3 (mark 100%). That misses.", "The permittivity in a field has no check against measurements for such oxides.", "Undoped oxides' soft modes at room temperature, in r²SCAN+rVV10, PBEsol and the LDA: 11 values are off by a mean 17%, 27% and 15%, or with signs −14%, −27% and −9% (mark 15%). That misses.", "Lattice constants from rutile to RuO₂, IrO₂ and SnO₂, in r²SCAN+rVV10, PBEsol and the LDA: 6 changes are off by 10%, 17% and 16% of their mean size (mark 20%); the sign is right in 6, 6 and 6 of 6 (mark 100%). That passes.", "Undoped oxides' lattice constants at room temperature, in r²SCAN+rVV10, PBEsol and the LDA: 12 values are off by a mean 0.2%, 0.3% and 1.2%, or with signs −0.2%, −0.3% and −1.2% (mark 0.5%). That passes.", "Undoped oxides' optical permittivity, which for the first method is PBEsol's on its structure, in r²SCAN+rVV10, PBEsol and the LDA: 7 values are off by a mean 15%, 16% and 15%, or with signs 15%, 16% and 15% (mark 10%). That misses.", "Undoped oxides' gaps, mostly optical ones, in HSE06, the dielectric-dependent hybrid, r²SCAN+rVV10, PBEsol and the LDA: 18 values are off by a mean 8%, 6%, 29%, 42% and 40%, or with signs −2.6%, 3.0%, −29%, −42% and −40% (mark 10%); 11 changes are off by 38%, 20%, 38%, 48% and 43% of their mean size (mark 50%); the sign is right in 10, 11, 10, 9 and 10 of 11 (mark 80%). That passes.", "A ferroelectric cell's permittivity is that of one frozen domain. So a dopant or strain that makes it more polar can lower it here, and yet raise it at room temperature, by bringing the Curie point nearer. No such permittivity has a check against measurements.", "A finer k-mesh moved a soft mode's force constant by up to 0.1 eV/Å² in rutile, anatase and SrTiO₃, which is about 3% of a permittivity of 100, and 30% of one of 1,000. Equivalent axes can differ by as much. Four cases were repeated whole on finer meshes, which moved their gaps by under 1%.", "In the first 63 repeats in Quantum ESPRESSO, with other potentials, PBEsol's 1/ε differed by a median 3%. Soft crystals differed more: KTaO₃'s permittivity was about 330 here and 2,500 there, and BaO's 109 and 75.", "The learned potential slightly favours polar forms. Of the first 135 cells that were searched again from another seed, two ended lower, by 1 and 4 meV per formula unit. "], "static_permittivity_normal_to_the_film": {"r²SCAN+rVV10": 16.5, "PBEsol": 17.6, "LDA": 16.7}, "static_permittivity_along_a_b_c": {"r²SCAN+rVV10": [29.5, 29.5, 16.5], "PBEsol": [31.0, 31.0, 17.6], "LDA": [30.0, 30.0, 16.6]}, "mean_static_permittivity": {"r²SCAN+rVV10": 25.2, "PBEsol": 26.6, "LDA": 25.6}, "principal_static_permittivities": {"r²SCAN+rVV10": [16.4, 27.0, 32.2], "PBEsol": [17.3, 25.8, 36.6], "LDA": [16.4, 24.9, 35.4]}, "optical_permittivity_along_a_b_c": {"PBEsol on the r²SCAN+rVV10 structure": [4.22, 4.22, 4.28], "PBEsol": [4.22, 4.22, 4.26], "LDA": [4.25, 4.25, 4.29]}, "normal to the film": {"static_permittivity's_numerical_range": {"r²SCAN+rVV10": [16.3, 16.6], "PBEsol": [17.4, 17.8], "LDA": [16.5, 16.8]}, "permittivity_between_fields_of_±1_MV_per_cm": {"r²SCAN+rVV10": 16.5, "PBEsol": 17.7, "LDA": 16.7}, "polarisation_gained_in_each_field_uC_per_cm2": {"r²SCAN+rVV10": [1.37, 1.37], "PBEsol": [1.48, 1.48], "LDA": [1.39, 1.39]}, "energy_stored_in_each_field_J_per_cm3": {"r²SCAN+rVV10": [0.68, 0.68], "PBEsol": [0.74, 0.74], "LDA": [0.69, 0.69]}}, "soft_mode_along_a_b_c_per_cm": {"r²SCAN+rVV10": [106, 106, 267], "PBEsol": [101, 101, 249], "LDA": [106, 106, 257]}, "its_share_of_the_ions'_permittivity": {"r²SCAN+rVV10": [0.12, 0.12, 0.42], "PBEsol": [0.31, 0.31, 0.37], "LDA": [0.31, 0.31, 0.38]}, "the_cell's_lowest_and_highest_optical_vibration_per_cm": {"PBEsol": [58, 832]}, "gap_eV": {"r²SCAN+rVV10": 4.88, "PBEsol": 4.25, "LDA": 4.25, "HSE06": 5.92, "dielectric-dependent hybrid": 6.51}, "dielectric-dependent_hybrid's_share_of_exact_exchange": 0.236, "space_group": {"r²SCAN+rVV10": "C2/c", "PBEsol": "C2/c", "LDA": "C2/c"}, "a_b_c_A": {"r²SCAN+rVV10": [3.997, 3.997, 21.363], "PBEsol": [3.999, 3.999, 21.262], "LDA": [3.964, 3.964, 21.098]}, "angles_deg": {"r²SCAN+rVV10": [90.2, 89.8, 90.0], "PBEsol": [90.3, 89.7, 90.0], "LDA": [90.3, 89.7, 90.0]}, "volume_per_formula_unit_A3": {"r²SCAN+rVV10": 170.64, "PBEsol": 169.97, "LDA": 165.72}, "mean_polar_shift_of_Hf_along_a_b_c_A": {"r²SCAN+rVV10": [0.0, 0.0, 0.0], "PBEsol": [0.0, 0.0, 0.0], "LDA": [0.0, 0.0, 0.0]}, "mean_angle_at_the_anions_that_join_octahedra_deg": {"r²SCAN+rVV10": 158.1, "PBEsol": 156.9, "LDA": 156.2}, "as_a_film": {"normal_along_a_b_c": [0.0, 0.0, 1.0], "mean_stress_in_the_plane_GPa": {"r²SCAN+rVV10": -3.0, "PBEsol": -3.2, "LDA": -3.0}, "energy_over_the_stress-free_cell_meV_per_formula_unit": {"r²SCAN+rVV10": 74.5, "PBEsol": 90.5, "LDA": 90.8}}, "what_explains_them_in_r²SCAN+rVV10": {"by_element": {"Sr": {"mean_bond_A": 2.652, "shortest_bond_A": 2.459, "coordination": 7.3, "largest_shift_A": 0.13, "mean_PBEsol_born_charge_along_a_b_c_e": [2.37, 2.37, 2.75]}, "Hf": {"mean_bond_A": 2.063, "shortest_bond_A": 2.044, "coordination": 6.0, "largest_shift_A": 0.05, "mean_PBEsol_born_charge_along_a_b_c_e": [5.68, 5.68, 5.15]}, "O": {"largest_shift_A": 0.46, "mean_PBEsol_born_charge_along_a_b_c_e": [-2.64, -2.64, -2.65]}}, "framework's_bonds": {"ideal": 24, "lost": 0, "new": 0}, "valence_edge": {"over_the_mean_potential_at_the_oxygen_cores_eV": 121.49, "elements'_shares": {"O": 0.93, "Hf": 0.05}}, "conduction_edge": {"over_the_mean_potential_at_the_oxygen_cores_eV": 126.36, "elements'_shares": {"Hf": 0.67, "Sr": 0.26, "O": 0.08}}}, "changes": {"from": "Ruddlesden–Popper Sr₃Hf₂O₇, as a (001) film at 0% biaxial strain", "1000 over the static permittivity normal to the film": {"r²SCAN+rVV10": 0.9, "PBEsol": 0.3, "LDA": 1.0, "methods_agree_on_the_sign": "too close to tell"}, "1000 over the mean static permittivity": {"r²SCAN+rVV10": -2.4, "PBEsol": -2.5, "LDA": -4.0, "methods_agree_on_the_sign": "yes"}, "the permittivity between fields of ±1 MV/cm normal to the film": {"r²SCAN+rVV10": -0.2, "PBEsol": 0.0, "LDA": -0.3, "methods_agree_on_the_sign": "too close to tell"}, "the gap, in eV": {"r²SCAN+rVV10": 0.08, "PBEsol": 0.05, "LDA": 0.08, "HSE06": 0.04, "dielectric-dependent hybrid": 0.0, "methods_agree_on_the_sign": "too close to tell"}}, "r²SCAN+rVV10_structure": {"cell_A": [[3.997, 3.997, 0.0], [3.997, -3.997, 0.0], [-2.033, -1.964, -10.681]], "fractional_positions": {"Sr": "0.1822 0.4935 0.3785; 0.0046 0.5000 0.0000; 0.6963 0.9935 0.3785; 0.3178 0.0065 0.6215; 0.4954 0.0000 0.0000; 0.8037 0.5065 0.6215", "Hf": "0.4018 0.5005 0.8038; 0.0982 0.9995 0.1962; 0.9020 0.0005 0.8038; 0.5980 0.4995 0.1962", "O": "0.0935 0.3054 0.7983; 0.2048 0.8054 0.7983; 0.3273 0.4930 0.6082; 0.4065 0.1946 0.2017; 0.6024 0.1950 0.8146; 0.1727 0.0070 0.3918; 0.7808 0.9930 0.6082; 0.0245 0.0000 0.0000; 0.2952 0.6946 0.2017; 0.7122 0.6950 0.8146; 0.7878 0.8050 0.1854; 0.8976 0.3050 0.1854; 0.7192 0.5070 0.3918; 0.4755 0.5000 0.0000"}}, "run_times": ["a search with the learned potential PET-MAD, 2 runs (24 atoms): 66 to 85 s each on 16 vCPUs (AMD EPYC, Intel Xeon).", "PBEsol relaxation in VASP, 6 runs (24 atoms): 112 to 434 s each on 16 vCPUs (AMD EPYC, Intel Xeon).", "PBEsol forces on displaced atoms in VASP, 8 runs (24 atoms): 946 to 1,387 s each on 16 vCPUs (AMD EPYC, Intel Xeon).", "r²SCAN+rVV10 relaxation in VASP, 3 runs (24 atoms): 823 to 1,434 s each on 16 vCPUs (AMD EPYC, Intel Xeon).", "PBEsol permittivity and Born charges by perturbation theory in VASP, 3 runs (24 atoms): 1,048 to 2,192 s each on 16 vCPUs (AMD EPYC, Intel Xeon).", "r²SCAN+rVV10 forces on displaced atoms in VASP, 10 runs (24 atoms): 461 to 1,092 s each on 16 vCPUs (AMD EPYC).", "r²SCAN+rVV10 relaxation under constant forces in VASP, 2 runs (24 atoms): 550 to 1,937 s each on 16 vCPUs (AMD EPYC).", "r²SCAN+rVV10 levels on a fine mesh in VASP (24 atoms): 415 s on 16 vCPUs (AMD EPYC).", "PBEsol relaxation under constant forces in VASP (24 atoms): 312 s on 16 vCPUs (AMD EPYC).", "PBEsol levels on a fine mesh in VASP, 3 runs (24 atoms): 154 to 263 s each on 16 vCPUs (AMD EPYC, Intel Xeon).", "LDA relaxation in VASP, 2 runs (24 atoms): 277 to 283 s each on 16 vCPUs (AMD EPYC).", "LDA forces on displaced atoms in VASP, 4 runs (24 atoms): 426 to 647 s each on 16 vCPUs (AMD EPYC, Intel Xeon).", "LDA permittivity and Born charges by perturbation theory in VASP (24 atoms): 1,077 s on 16 vCPUs (AMD EPYC).", "LDA relaxation under constant forces in VASP (24 atoms): 417 s on 16 vCPUs (AMD EPYC).", "LDA levels on a fine mesh in VASP (24 atoms): 164 s on 16 vCPUs (AMD EPYC).", "HSE06 single point in VASP, 2 runs (24 atoms): 681 to 1,193 s each on 32 vCPUs (AMD EPYC).", "dielectric-dependent hybrid single point in VASP (24 atoms): 800 s on 32 vCPUs (AMD EPYC)."]}